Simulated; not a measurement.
{"formula": "Ba7Ca2Mn5O20", "space_group": "R-3m", "property": "refractive index and optical absorption", "method": {"name": "r²SCAN+U by independent particles, moved to HSE06's gap, without excitons, local fields, phonons or spin–orbit coupling", "program": "dft", "known_error": "We have no test on magnets, and in our tests on 54 other crystals with direct gaps over 1.2 eV, it missed the refractive index measured below the gap by 3% on average."}, "notes": ["In a magnet one shift for all transitions is crude, and those within an ion's own shell, which colour many such crystals, are missing.", "The onsets share the error of HSE06's gap. In our tests on 44 magnetic insulators of 3d metals, HSE06 missed the measured gap, mostly an edge of absorption, by 0.7 eV on average, and was usually too wide.", "The remaining notes are on the crystal's structure and ground state.", "In our tests on oxides, the gap in r²SCAN with a U missed measured ones by 0.5 eV on average, and was about as often too wide as too narrow.", "r²SCAN+U can choose the wrong magnetic order, or give one to a crystal that really has none."], "caution": "Some of these results are doubtful; see the notes after them.", "structure": {"cell": {"a": 5.821, "c": 51.426}, "sites": [["Ba", "3a", 0, 0, 0], ["Ba", "6c", 0, 0, 0.1457], ["Ba", "6c", 0, 0, 0.2269], ["Ba", "6c", 0, 0, 0.3882], ["Ca", "6c", 0, 0, 0.0745], ["Mn", "3b", 0, 0, 0.5], ["Mn", "6c", 0, 0, 0.3029], ["Mn", "6c", 0, 0, 0.4509], ["O", "6c", 0, 0, 0.3351], ["O", "18h", 0.1465, 0.8535, 0.4767], ["O", "18h", 0.1528, 0.8472, 0.5691], ["O", "18h", 0.1578, 0.8422, 0.7089]], "relaxed_in": "r²SCAN+U (U = 1.7 eV on Mn)", "starting_structure": "a calculated one from the Materials Project"}, "values": {"refractive_index_at_long_wavelengths": 2.08, "electronic_permittivity": 4.31, "refractive_index_at_589_nm": 2.16, "refractive_index_at_589_nm_by_polarisation": {"across c": 2.11, "along c": 2.25}, "birefringence_at_long_wavelengths": 0.115, "birefringence_at_589_nm": 0.148, "abbe_number": null, "onset_of_direct_absorption_at_1_per_μm_eV": 3.02, "onset_above_band_gap_eV": 0.42, "onset_of_direct_absorption_at_10_per_μm_eV": 3.13, "direct_absorption_at_589_nm_per_μm": 0, "efficiency_of_an_ideal_solar_cell_0.5_μm_thick_by_direct_absorption_percent": 4.1}, "ground_state": {"method": "r²SCAN+U", "program": "dft", "energy_above_hull_meV_per_atom": 0, "magnetic_order": "antiferromagnetic"}, "notes_on_the_results": {"notes": ["Every transition is moved up by 1.11 eV, which makes the least direct gap 2.75 eV, as in HSE06. The band gap in HSE06 is 2.60 eV, and without phonons nothing is absorbed between the two.", "The transition across r²SCAN+U's least direct gap is forbidden or nearly so: its Kane energy 2|p|²/m is under 0.01 eV. The first transition at that point whose mean Kane energy is 1 eV or more lies 2.01 eV higher.", "Some polarisation reaches 1 per μm at 3.00 eV, and at 3.12 eV all of them do, a spread of 0.11 eV. By axis, it is first reached at 3.06 eV across c and 3.00 eV along c.", "Up to 10 eV, the mean ε₂, smoothed, has 6 peaks, of which the lowest in energy and the most prominent are 0.78 at 3.2 eV, 4.0 at 5.6 eV, 5.1 at 6.7 eV and 5.4 at 8.4 eV.", "The mean index rises by 0.0727 from 656 to 486 nm, for an Abbe number of 15.9, which doesn't count, since the crystal absorbs at or near those wavelengths.", "Sunlight (AM1.5G) offers 5.0 mA/cm² above the band gap of 2.60 eV, of which a film 500 nm thick on a mirror, with no reflection at its front, absorbs 2.0 by direct transitions. With only the radiative loss of a perfect absorber with that gap, a film's efficiency would be 4.1%.", "The order of its spins splits polarisations that the given structure makes alike, so the spread of the onsets is unsure, and the birefringence may owe something to that order."]}, "run_times": {"this_property": ["HSE06 single point with band energies (68 atoms, 6 k-points, bands at 3 k-points, spin-polarised): 1.8 min on 32 vCPUs (AMD EPYC).", "r²SCAN+U single point with independent-particle optics (68 atoms, 50 k-points, 350 empty bands, spin-polarised): 51 min on 32 vCPUs (AMD EPYC).", "r²SCAN+U single point with independent-particle optics (68 atoms, 50 k-points, 1 k-point for the optics, 237 empty bands, spin-polarised): 11 min on 16 vCPUs (AMD EPYC).", "Together these used 31 vCPU-hours."]}}